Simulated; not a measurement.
{"material": "amorphous Zr₀.₆Si₀.₄O₂ on monolayer WSe₂", "family": "amorphous insulators on monolayer channels", "design": {"channel": "WSe2", "host": "Zr", "guest": "Si", "share": 0.4, "nitrogen": 0}, "what": "one periodic stack of amorphous Zr₀.₆Si₀.₄O₂ and monolayer WSe₂, with two interfaces", "formula": "W12Zr25H8O88Se24Si17", "method": "A stack is periodic, with one perfect trigonal prismatic sheet of 12 formula units between the two faces of a film of the insulator. The film was melted and quenched alone by the learned potential PET-MAD, with every mass set to 25 u, and four hydrogens on each face, which extra anions balance (two H₂O in an oxide). Restraints kept it within 21 Å, the anions apart, and each hydrogen on an anion near its face. That potential, with D3's dispersion, laid the sheet on the film and set the stack's height. Then r²SCAN+rVV10 relaxed its atoms for up to about eight steps at Γ, and r²SCAN at one other k-point lined up the sheet and the film's middle by the potentials at their atoms. The insulator's edges are medians over 6 cells of the glass alone, which PET-MAD quenched and r²SCAN relaxed. They are from PBE0 with 1/ε∞ of exact exchange, in one snapshot of PET-MAD's zero-point and 300 K vibrations. The sheet is cut from the 2H crystal, as r²SCAN+rVV10 relaxes that. Its edges are the free sheet's in HSE06, each moved as spin–orbit coupling moves r²SCAN's. The code is our DFT code, but for the crystal, the spin–orbit shifts and the glass's ε∞, which are VASP's.", "check_against_measurements": {"summary": "This method failed its check, against 20 barriers for holes by photoemission on MoS₂ and WS₂ of one or more layers. A change of insulator was 1.31 eV off (root mean square), where 0.5 was allowed and predicting no change gives 1.28. The values were 1.0 eV off, and the worst, one each of TiO₂ and ZnO, 2.5 eV. Three changes of channel on silica were 0.95 eV off, against 0.57. Six conduction edges by internal photoemission were from 0.4 eV too low to 1.4 eV too high. These figures are from before hydrogen was tethered to the anions in the melt. The channel's gap, which the barrier for electrons subtracts, is unchecked, as are the density, the permittivity and the bonds.", "properties": {}}, "caveats": ["The barriers rest on the dipoles of the film's faces, which the potential and the assumed amount of hydrogen set, and the standard errors leave that out. The potential feels no long-range field, and nothing keeps a film unpolarised. So a stack's barriers are for the film's middle, between faces whose own can differ by 2 eV. An insulator that is grown on a sheet may meet it quite differently, and its screening of the sheet's gap isn't included.", "A stack has a gap if r²SCAN gives it over 0.3 eV at its one k-point. The others are averaged in, and the mean is unsound if they are the majority.", "By our own rule, a cell is partly crystallised if its cations' strongest Bragg peak is over half a perfect crystal's. Glassy ones have 0.15 to 0.4 of it, and some lie between.", "The hybrid's gaps of these glasses can miss those of real films by about 2 eV either way. Silica's is 9.9 eV against a measured 8.9 (Afanas'ev and Stesmans, 2000).", "The quick quench leaves defects in some films, such as molecules of water, or silicon with under four anions."], "this_stack": {"electron_barrier_ev": 1.101, "hole_barrier_ev": 3.861, "r2scan_gap_at_one_k_point_ev": 2.304}, "mean_of_all_stacks": {"electron_barrier_ev": 1.179, "hole_barrier_ev": 3.785, "percent_with_a_gap": 100.0}, "partly_crystallised": false, "strongest_bragg_peak_of_the_cations": 0.273, "closest_pair_across_without_hydrogen": {"atoms": "Se–O", "angstrom": 3.08}, "hydrogens_on_no_anion": 0, "oxygens_with_two_or_more_hydrogens": 1, "silicons_with_under_four_anions": 0, "quench_ps": 13.8, "structure_from_learned_potential": {"lattice_angstrom": [[11.424, 0.0, 0.0], [-5.712, 9.894, 0.0], [0.0, 0.0, 27.054]], "sites_fractional": [["W", 0.1644, 0.6682, 0.0644], ["Se", 0.8312, 0.3354, 0.0021], ["Se", 0.8294, 0.3339, 0.1247], ["W", 0.3296, 0.0014, 0.0631], ["Se", 0.9972, 0.6693, 0.0038], ["Se", 0.9963, 0.668, 0.1255], ["W", 0.1634, 0.1683, 0.0635], ["Se", 0.8305, 0.8343, 0.0023], ["Se", 0.8298, 0.8352, 0.1254], ["W", 0.3304, 0.5014, 0.0642], ["Se", 0.9974, 0.1688, 0.0019], ["Se", 0.9967, 0.1678, 0.1253], ["W", 0.4967, 0.8341, 0.0635], ["Se", 0.1644, 0.5019, 0.003], ["Se", 0.1635, 0.5013, 0.1257], ["W", 0.4971, 0.3362, 0.0627], ["Se", 0.1631, 0.0015, 0.002], ["Se", 0.1646, 0.0026, 0.1252], ["W", 0.6637, 0.6677, 0.0638], ["Se", 0.3297, 0.3355, 0.0019], ["Se", 0.331, 0.3346, 0.125], ["W", 0.8313, 0.0016, 0.0633], ["Se", 0.4966, 0.6672, 0.0025], ["Se", 0.4976, 0.6686, 0.1256], ["W", 0.6635, 0.1681, 0.0628], ["Se", 0.3297, 0.8336, 0.0023], ["Se", 0.3316, 0.8366, 0.1251], ["W", 0.8295, 0.5009, 0.0638], ["Se", 0.4967, 0.1681, 0.0014], ["Se", 0.4956, 0.1695, 0.1232], ["W", 0.9971, 0.8364, 0.0642], ["Se", 0.6649, 0.5023, 0.0018], ["Se", 0.6632, 0.5005, 0.1249], ["W", 0.9975, 0.3346, 0.0638], ["Se", 0.6635, 0.0007, 0.0019], ["Se", 0.6642, 0.0009, 0.124], ["O", 0.861, 0.5434, 0.5155], ["O", 0.3662, 0.3496, 0.6663], ["O", 0.7762, 0.3798, 0.2497], ["Zr", 0.0068, 0.6188, 0.7183], ["O", 0.5493, 0.7877, 0.7918], ["Si", 0.4809, 0.2379, 0.5409], ["Zr", 0.9327, 0.4125, 0.3017], ["O", 0.1875, 0.809, 0.8183], ["Zr", 0.9188, 0.6142, 0.5901], ["Zr", 0.0493, 0.3401, 0.7583], ["Si", 0.1734, 0.0516, 0.3433], ["O", 0.9561, 0.94, 0.41], ["O", 0.1564, 0.2707, 0.7855], ["O", 0.6506, 0.9688, 0.7059], ["O", 0.0865, 0.61, 0.5796], ["O", 0.0402, 0.3567, 0.614], ["O", 0.3031, 0.5952, 0.6315], ["O", 0.8895, 0.153, 0.7738], ["Si", 0.2505, 0.9638, 0.7973], ["Zr", 0.6617, 0.161, 0.2824], ["O", 0.5084, 0.8879, 0.4874], ["Zr", 0.2468, 0.5263, 0.3472], ["O", 0.958, 0.5836, 0.3305], ["O", 0.6215, 0.0597, 0.6026], ["Zr", 0.3758, 0.3215, 0.3672], ["O", 0.2745, 0.3786, 0.5836], ["Zr", 0.1421, 0.623, 0.8335], ["O", 0.7216, 0.7229, 0.3678], ["O", 0.5781, 0.0996, 0.2162], ["O", 0.7382, 0.3024, 0.3416], ["O", 0.2712, 0.9234, 0.4889], ["O", 0.9205, 0.1526, 0.4177], ["O", 0.9209, 0.4927, 0.6616], ["O", 0.9065, 0.6839, 0.7575], ["O", 0.7281, 0.828, 0.643], ["O", 0.1511, 0.0742, 0.6035], ["O", 0.3262, 0.6603, 0.5176], ["O", 0.6165, 0.2873, 0.8522], ["O", 0.0511, 0.823, 0.5742], ["O", 0.5768, 0.8604, 0.3855], ["O", 0.3929, 0.575, 0.7263], ["Zr", 0.3975, 0.0813, 0.4393], ["Si", 0.4616, 0.9992, 0.6032], ["O", 0.9259, 0.0699, 0.6121], ["O", 0.5831, 0.7793, 0.561], ["Zr", 0.9039, 0.7176, 0.3438], ["O", 0.8092, 0.9804, 0.3443], ["Zr", 0.7471, 0.0357, 0.6442], ["O", 0.3269, 0.9688, 0.7459], ["O", 0.7715, 0.1399, 0.5108], ["O", 0.5958, 0.1317, 0.4257], ["O", 0.3754, 0.0766, 0.8298], ["Zr", 0.691, 0.025, 0.4545], ["O", 0.0812, 0.8953, 0.3283], ["O", 0.4762, 0.5178, 0.8001], ["Zr", 0.9515, 0.8955, 0.6193], ["Si", 0.9425, 0.0561, 0.3787], ["O", 0.5348, 0.5726, 0.6143], ["O", 0.5816, 0.4304, 0.3469], ["Zr", 0.8223, 0.3308, 0.5123], ["O", 0.0711, 0.2196, 0.6994], ["O", 0.5186, 0.9994, 0.3217], ["O", 0.0525, 0.4022, 0.5073], ["O", 0.8955, 0.705, 0.6561], ["Zr", 0.6863, 0.3567, 0.4008], ["O", 0.6037, 0.0996, 0.7938], ["O", 0.3047, 0.1736, 0.3148], ["Si", 0.6549, 0.718, 0.5969], ["Si", 0.4358, 0.631, 0.7861], ["O", 0.4188, 0.0937, 0.5725], ["O", 0.2983, 0.605, 0.8138], ["O", 0.5995, 0.7623, 0.298], ["Zr", 0.5991, 0.5809, 0.2982], ["O", 0.8864, 0.7594, 0.478], ["O", 0.2333, 0.364, 0.4034], ["Zr", 0.1851, 0.5153, 0.5683], ["O", 0.1333, 0.0013, 0.7887], ["O", 0.3465, 0.725, 0.3342], ["O", 0.0393, 0.3912, 0.3588], ["O", 0.8463, 0.2111, 0.278], ["Zr", 0.4729, 0.4189, 0.7373], ["O", 0.8592, 0.3623, 0.4395], ["Zr", 0.1862, 0.9988, 0.5372], ["Si", 0.4184, 0.4157, 0.6116], ["O", 0.829, 0.3782, 0.5867], ["Si", 0.3091, 0.8774, 0.6988], ["Si", 0.4641, 0.7972, 0.5371], ["O", 0.7879, 0.7214, 0.5748], ["O", 0.0704, 0.3799, 0.8482], ["O", 0.1422, 0.5102, 0.2775], ["O", 0.3981, 0.8534, 0.5771], ["O", 0.2487, 0.0735, 0.3977], ["O", 0.3889, 0.4824, 0.3259], ["O", 0.5077, 0.2764, 0.7647], ["O", 0.0072, 0.5085, 0.7817], ["Si", 0.9046, 0.3584, 0.634], ["O", 0.144, 0.516, 0.7094], ["Si", 0.9107, 0.9071, 0.4681], ["O", 0.9815, 0.9453, 0.6924], ["Zr", 0.0185, 0.0629, 0.7552], ["O", 0.0384, 0.0078, 0.5033], ["O", 0.0773, 0.5886, 0.9017], ["O", 0.7978, 0.6602, 0.2841], ["Si", 0.2993, 0.6128, 0.6899], ["Si", 0.5271, 0.184, 0.8075], ["O", 0.5345, 0.4907, 0.2329], ["O", 0.2154, 0.5782, 0.419], ["O", 0.7748, 0.9133, 0.4732], ["O", 0.6403, 0.565, 0.7143], ["Si", 0.6776, 0.8296, 0.3485], ["O", 0.3945, 0.9833, 0.6561], ["O", 0.8243, 0.9008, 0.7673], ["Zr", 0.8072, 0.7481, 0.7196], ["O", 0.3626, 0.8887, 0.4033], ["O", 0.4902, 0.349, 0.5795], ["O", 0.6186, 0.2808, 0.5125], ["O", 0.3604, 0.7699, 0.7067], ["O", 0.8141, 0.5652, 0.4155], ["Si", 0.4494, 0.8704, 0.3571], ["Zr", 0.2553, 0.7432, 0.4573], ["O", 0.8312, 0.2291, 0.6689], ["O", 0.4856, 0.2841, 0.42], ["O", 0.0777, 0.1235, 0.3459], ["Zr", 0.0591, 0.3622, 0.4316], ["Zr", 0.1199, 0.2242, 0.6297], ["O", 0.1505, 0.7831, 0.6874], ["Si", 0.905, 0.6335, 0.4648], ["Zr", 0.6842, 0.9841, 0.7748], ["O", 0.063, 0.6844, 0.4544], ["O", 0.3514, 0.179, 0.5032], ["H", 0.6393, 0.1524, 0.1902], ["H", 0.1848, 0.5956, 0.2605], ["H", 0.7436, 0.4432, 0.2503], ["H", 0.4457, 0.4162, 0.2264], ["H", 0.0517, 0.6347, 0.9253], ["H", 0.1241, 0.3345, 0.8465], ["H", 0.6047, 0.3645, 0.8553], ["H", 0.9954, 0.3324, 0.8706]]}, "structure_after_r2scan": {"lattice_angstrom": [[11.424, 0.0, 0.0], [-5.712, 9.894, 0.0], [0.0, 0.0, 27.054]], "sites_fractional": [["W", 0.168, 0.6867, 0.0594], ["Se", 0.8338, 0.3529, 0.997], ["Se", 0.8327, 0.3522, 0.1208], ["W", 0.3324, 0.0191, 0.0584], ["Se", 0.0003, 0.6876, 0.9987], ["Se", 0.9998, 0.6864, 0.1207], ["W", 0.1672, 0.1866, 0.0588], ["Se", 0.8334, 0.8531, 0.9971], ["Se", 0.8331, 0.8536, 0.121], ["W", 0.3339, 0.5199, 0.0595], ["Se", 0.0004, 0.1871, 0.9972], ["Se", 0.9999, 0.1859, 0.1206], ["W", 0.5001, 0.8533, 0.0588], ["Se", 0.1681, 0.5197, 0.998], ["Se", 0.1668, 0.5196, 0.1212], ["W", 0.5005, 0.3546, 0.0581], ["Se", 0.1662, 0.0198, 0.9969], ["Se", 0.1673, 0.0203, 0.1208], ["W", 0.6675, 0.6866, 0.059], ["Se", 0.333, 0.354, 0.997], ["Se", 0.3342, 0.3528, 0.1206], ["W", 0.8332, 0.0195, 0.0586], ["Se", 0.5001, 0.686, 0.9974], ["Se", 0.5011, 0.6872, 0.1209], ["W", 0.6667, 0.1863, 0.0585], ["Se", 0.333, 0.8523, 0.9969], ["Se", 0.3344, 0.8543, 0.1208], ["W", 0.8324, 0.5186, 0.059], ["Se", 0.4997, 0.1864, 0.9966], ["Se", 0.4984, 0.1876, 0.1191], ["W", 0.9999, 0.8547, 0.0593], ["Se", 0.6678, 0.5207, 0.9967], ["Se", 0.6667, 0.5194, 0.1207], ["W", 0.0, 0.3532, 0.0592], ["Se", 0.6666, 0.0195, 0.9968], ["Se", 0.6671, 0.0195, 0.1202], ["O", 0.8614, 0.5378, 0.5167], ["O", 0.351, 0.3443, 0.6669], ["O", 0.7803, 0.3758, 0.2507], ["Zr", 0.9992, 0.6095, 0.7207], ["O", 0.5506, 0.7917, 0.7942], ["Si", 0.4785, 0.2325, 0.5426], ["Zr", 0.9383, 0.4085, 0.3006], ["O", 0.1753, 0.8049, 0.8207], ["Zr", 0.9197, 0.6077, 0.5913], ["Zr", 0.0633, 0.3379, 0.7597], ["Si", 0.1764, 0.0475, 0.3448], ["O", 0.9601, 0.9379, 0.4119], ["O", 0.1964, 0.298, 0.7775], ["O", 0.6525, 0.9698, 0.7085], ["O", 0.0874, 0.6038, 0.582], ["O", 0.0414, 0.351, 0.6155], ["O", 0.3042, 0.5874, 0.6323], ["O", 0.9026, 0.1456, 0.7778], ["Si", 0.2478, 0.9596, 0.7993], ["Zr", 0.6681, 0.1564, 0.2824], ["O", 0.5084, 0.8871, 0.4891], ["Zr", 0.2512, 0.5238, 0.3479], ["O", 0.9596, 0.5776, 0.3314], ["O", 0.6165, 0.0548, 0.6064], ["Zr", 0.3795, 0.3198, 0.3681], ["O", 0.2724, 0.3723, 0.5824], ["Zr", 0.1367, 0.6213, 0.8358], ["O", 0.7251, 0.7191, 0.3702], ["O", 0.578, 0.1109, 0.2177], ["O", 0.7422, 0.296, 0.3418], ["O", 0.2709, 0.9186, 0.4899], ["O", 0.9251, 0.1507, 0.4189], ["O", 0.9219, 0.4872, 0.6626], ["O", 0.8904, 0.6692, 0.7564], ["O", 0.7212, 0.8176, 0.6457], ["O", 0.1486, 0.0679, 0.604], ["O", 0.3258, 0.6579, 0.5185], ["O", 0.6146, 0.2799, 0.855], ["O", 0.0496, 0.8156, 0.5756], ["O", 0.5786, 0.8555, 0.3873], ["O", 0.3948, 0.5801, 0.729], ["Zr", 0.3998, 0.079, 0.4407], ["Si", 0.4565, 0.9939, 0.6056], ["O", 0.9227, 0.0617, 0.6136], ["O", 0.5799, 0.7772, 0.5631], ["Zr", 0.9083, 0.7127, 0.3454], ["O", 0.8109, 0.9769, 0.3467], ["Zr", 0.7455, 0.0306, 0.646], ["O", 0.3256, 0.9605, 0.7487], ["O", 0.7702, 0.1337, 0.5123], ["O", 0.5982, 0.129, 0.4267], ["O", 0.3727, 0.067, 0.8332], ["Zr", 0.6916, 0.0214, 0.4552], ["O", 0.085, 0.8912, 0.3298], ["O", 0.4723, 0.5209, 0.8045], ["Zr", 0.9472, 0.8888, 0.6189], ["Si", 0.9457, 0.0529, 0.3802], ["O", 0.5331, 0.5661, 0.6141], ["O", 0.5861, 0.4275, 0.3482], ["Zr", 0.8218, 0.3252, 0.5131], ["O", 0.0616, 0.2028, 0.6999], ["O", 0.5247, 0.9959, 0.3227], ["O", 0.0519, 0.3977, 0.5087], ["O", 0.8817, 0.6904, 0.6553], ["Zr", 0.6883, 0.3521, 0.3998], ["O", 0.6039, 0.1003, 0.7942], ["O", 0.3087, 0.1703, 0.317], ["Si", 0.6513, 0.7136, 0.5978], ["Si", 0.4355, 0.6355, 0.7889], ["O", 0.4157, 0.0872, 0.5733], ["O", 0.2983, 0.6124, 0.8157], ["O", 0.6038, 0.7593, 0.2997], ["Zr", 0.6035, 0.5776, 0.2986], ["O", 0.8859, 0.753, 0.4786], ["O", 0.2344, 0.3608, 0.4032], ["Zr", 0.1847, 0.5087, 0.5685], ["O", 0.135, 0.0027, 0.789], ["O", 0.3497, 0.7223, 0.3352], ["O", 0.0426, 0.3917, 0.3599], ["O", 0.8549, 0.209, 0.2787], ["Zr", 0.4452, 0.405, 0.7442], ["O", 0.8614, 0.3575, 0.4407], ["Zr", 0.1845, 0.9918, 0.538], ["Si", 0.4134, 0.4101, 0.6127], ["O", 0.8299, 0.3707, 0.5876], ["Si", 0.3019, 0.8719, 0.7002], ["Si", 0.4618, 0.7954, 0.5385], ["O", 0.7858, 0.7242, 0.5741], ["O", 0.0732, 0.37, 0.8481], ["O", 0.148, 0.5023, 0.2782], ["O", 0.3946, 0.8488, 0.579], ["O", 0.2489, 0.0672, 0.3998], ["O", 0.3956, 0.4821, 0.3277], ["O", 0.4922, 0.2686, 0.7697], ["O", 0.0101, 0.5063, 0.7829], ["Si", 0.9057, 0.3529, 0.6353], ["O", 0.1449, 0.5087, 0.7101], ["Si", 0.909, 0.9006, 0.4692], ["O", 0.9773, 0.9296, 0.6918], ["Zr", 0.0092, 0.0441, 0.7525], ["O", 0.0335, 0.9998, 0.506], ["O", 0.0485, 0.5597, 0.8999], ["O", 0.8022, 0.6598, 0.286], ["Si", 0.299, 0.609, 0.6904], ["Si", 0.5224, 0.1788, 0.8105], ["O", 0.5408, 0.4802, 0.2354], ["O", 0.2183, 0.5753, 0.4202], ["O", 0.7729, 0.9072, 0.4732], ["O", 0.6176, 0.5464, 0.7171], ["Si", 0.6805, 0.8248, 0.3505], ["O", 0.3817, 0.9792, 0.657], ["O", 0.8159, 0.8881, 0.7638], ["Zr", 0.7862, 0.7268, 0.7172], ["O", 0.3662, 0.8865, 0.4041], ["O", 0.4856, 0.3399, 0.5826], ["O", 0.6169, 0.275, 0.5147], ["O", 0.3575, 0.7673, 0.7046], ["O", 0.816, 0.559, 0.4165], ["Si", 0.4533, 0.8673, 0.3581], ["Zr", 0.2572, 0.7404, 0.4574], ["O", 0.8317, 0.2237, 0.6703], ["O", 0.4877, 0.2797, 0.4207], ["O", 0.0798, 0.1183, 0.3468], ["Zr", 0.0603, 0.3602, 0.4322], ["Zr", 0.1208, 0.2187, 0.631], ["O", 0.1417, 0.7773, 0.6915], ["Si", 0.9058, 0.6278, 0.4658], ["Zr", 0.6882, 0.986, 0.7772], ["O", 0.0637, 0.6794, 0.4552], ["O", 0.3501, 0.1752, 0.5044], ["H", 0.6174, 0.1808, 0.1931], ["H", 0.196, 0.5754, 0.2552], ["H", 0.7439, 0.4363, 0.2501], ["H", 0.4577, 0.4041, 0.2241], ["H", 0.0166, 0.602, 0.923], ["H", 0.1376, 0.3456, 0.8605], ["H", 0.6009, 0.3546, 0.8623], ["H", 0.004, 0.3487, 0.8728]]}, "definitions": "The barrier for holes is the channel's valence edge less the insulator's, and that for electrons is the insulator's conduction edge less the channel's. By our own rule, the glass's valence edge passes over one filled level for every 20 anions, which in oxides usually puts it 0.2 to 0.7 eV under the highest, and with nitrogen can put it further. Its conduction edge passes over up to as many empty levels that are spread over fewer than ten atoms.", "run_times": ["r²SCAN and HSE06 on the channel in our DFT code, 2 runs (3 to 12 atoms): 24 to 45 s each on 16 vCPUs (AMD EPYC, Intel Xeon).", "melt, quench and vibrations of the glass with PET-MAD, 6 runs (105 atoms): 1,181 to 1,304 s each on 4 vCPUs (Intel Xeon).", "r²SCAN relaxation of the glass in our DFT code, 6 runs (105 atoms): 92 to 478 s each on 16 vCPUs (AMD EPYC, Intel Xeon).", "levels of the glass in our DFT code, once with HSE06 and twice with dielectric-dependent PBE0, 6 runs (105 atoms): 206 to 408 s each on 16 vCPUs (AMD EPYC, Intel Xeon).", "melt and quench of the film with PET-MAD, 16 runs (138 atoms): 1,453 to 2,209 s each on 4 vCPUs (AMD EPYC, Intel Xeon).", "relaxation of the sheet on the film with PET-MAD and D3, 16 runs (174 atoms): 451 to 683 s each on 4 vCPUs (AMD EPYC).", "r²SCAN+rVV10 relaxation of the stack in our DFT code, 16 runs (174 atoms): 61 to 238 s each on 16 vCPUs (AMD EPYC, Intel Xeon)."]}